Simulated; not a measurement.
{"formula": "ZnIr2Se4", "space_group": "Fd-3m", "property": "lattice thermal conductivity", "of": {"temperature_K": 600}, "method": {"name": "the phonons' Boltzmann equation with three-phonon, four-phonon and isotope scattering, and wave-like tunnelling between branches, on forces from r²SCAN", "program": "The DFT code, phono3py 4.13 and FourPhonon 1.3, with our own scripts for the force constants", "known_error": "In our test of r²SCAN near 300 K on 44 crystals that are bonded in three dimensions, it lay typically 13% above single crystals' measured values and 50% above polycrystals', and one in ten was off by a factor of 2."}, "notes": ["The crystal is taken as perfectly ordered, and any mixing of its elements on one kind of site, as in a solid solution, would usually lower the conductivity, and greatly if their masses differ widely.", "The conductivity is a mean over directions, for the perfect lattice as it is at 0 K, whether or not that survives to this temperature.", "The force constants were fitted to the forces in 44 randomly displaced supercells, with Born charges found by perturbation theory with r²SCAN.", "The strongest bonds set the cubic forces' share, which says little of a loosely held atom.", "The carriers' medians are weighted by the heat that each mode carries, and that of the free path needn't be the product of the other two. These medians follow whichever modes still carry the heat, so more scattering can raise them.", "Branches are counted from the lowest at each wavevector.", "The phonons' mesh has 729 wavevectors, and a listed mode's share of the heat is that of all its equivalent wavevectors together. The modes nearest Γ also stand for the longer waves that the mesh misses, so their shares, and those of the lowest frequencies, depend on the mesh.", "Tunnelling between branches is in the conductivity, and is left out of the shares of the heat and of the medians.", "Wavevectors q are in the reciprocal axes of the conventional cell.", "The values leave out spin–orbit coupling."], "values": {"conductivity_W_per_m_K": 8.0, "isotopically_pure_conductivity_W_per_m_K": 8.1, "conductivity_in_100_nm_grains_W_per_m_K": 4.2, "frequency_below_which_heat_is_carried_in_100_nm_grains_cm-1": {"50%": 56, "90%": 141}, "percent_of_heat_by_the_lowest_three_branches_in_100_nm_grains": 78, "lattice_thermal_diffusivity_mm2_per_s": 4.1, "isochoric_heat_capacity_MJ_per_m3_K": 1.97, "heat_carriers": {"median_free_path_nm": 81, "median_speed_km_per_s": 2.2, "median_lifetime_ps": 33, "percent_of_heat_capacity_that_carries_half_the_heat": 1.2}, "frequency_below_which_heat_is_carried_cm-1": {"50%": 46, "90%": 90}, "percent_of_heat_by_frequency_cm-1": {"0 to 20": 16, "20 to 40": 28, "40 to 60": 28, "60 to 80": 17, "80 to 100": 4, "100 to 120": 1, "120 to 140": 1, "140 to 160": 2, "over 160": 3}, "percent_of_heat_by_branch": {"1": 33, "2": 35, "3": 20, "4": 1, "5": 2, "6": 1, "7 to 42": 8}, "modes_that_carry_the_most_heat": [{"branch": 1, "at": "q = (1/9, 1/9, 1/9)", "equivalent_wavevectors": 8, "frequency_cm-1": 13, "speed_km_per_s": 2.2, "lifetime_ps": 310, "percent_of_heat": 5.4}, {"branch": 2, "at": "q = (1/9, 1/9, 1/9)", "equivalent_wavevectors": 8, "frequency_cm-1": 13, "speed_km_per_s": 2.2, "lifetime_ps": 310, "percent_of_heat": 5.4}, {"branch": 3, "at": "q = (1/9, 1/9, 1/9)", "equivalent_wavevectors": 8, "frequency_cm-1": 27, "speed_km_per_s": 4.3, "lifetime_ps": 70, "percent_of_heat": 4.7}, {"branch": 3, "at": "q = (1/3, 1/9, 1/9)", "equivalent_wavevectors": 24, "frequency_cm-1": 49, "speed_km_per_s": 4.0, "lifetime_ps": 20, "percent_of_heat": 2.5}, {"branch": 1, "at": "q = (1/3, 1/9, 1/9)", "equivalent_wavevectors": 24, "frequency_cm-1": 27, "speed_km_per_s": 2.4, "lifetime_ps": 54, "percent_of_heat": 2.5}, {"branch": 1, "at": "q = (2/9, 0, 0)", "equivalent_wavevectors": 6, "frequency_cm-1": 17, "speed_km_per_s": 2.4, "lifetime_ps": 160, "percent_of_heat": 2.4}, {"branch": 2, "at": "q = (2/9, 0, 0)", "equivalent_wavevectors": 6, "frequency_cm-1": 17, "speed_km_per_s": 2.4, "lifetime_ps": 160, "percent_of_heat": 2.4}, {"branch": 2, "at": "q = (5/9, 1/3, 1/9)", "equivalent_wavevectors": 48, "frequency_cm-1": 49, "speed_km_per_s": 2.3, "lifetime_ps": 33, "percent_of_heat": 2.4}], "heat_capacity_weighted_anharmonic_linewidth_percent_of_frequency": 2.2, "cubic_forces_at_classical_thermal_displacements_percent_of_harmonic": 20, "four_phonon_percent_of_heat_carrying_phonons_scattering": 8, "tunnelling_percent_of_conductivity": 2}, "structure": {"origin_choice": 2, "cell": {"a": 10.5}, "sites": [["Zn", "8a", 0.125, 0.125, 0.125], ["Ir", "16d", 0.5, 0.5, 0.5], ["Se", "32e", 0.2632, 0.2632, 0.2632]], "relaxed_in": "r²SCAN", "starting_structure": "a calculated one from the Open Quantum Materials Database"}, "ground_state": {"method": "r²SCAN", "program": "dft", "energy_above_hull_meV_per_atom": 25, "magnetic_order": "none"}, "notes_on_the_results": {"notes": ["The conductivity would be 10% higher without four-phonon scattering, and unchanged in the relaxation-time approximation.", "Our own correction for the longest sound waves, which phono3py's mesh samples poorly, gives 11% of the conductivity.", "The grains' walls are taken to scatter every phonon. The conductivity in grains includes 0.19 W/(m K) of tunnelling, which was calculated again with the walls' scattering added to the modes' widths.", "By the fitted force constants, the lowest optical mode at Γ is 90 cm⁻¹, with 67% of its kinetic energy on Ir and 33% on Se; and the lowest mode of the waves that double the cell, at L, is 51 cm⁻¹, moving the atoms mostly across the wavevector, with 53% of its kinetic energy on Ir and 42% on Se. A mode can be low because its atoms are heavy, so these shares needn't show which atom is held most loosely.", "A separate calculation of its harmonic spectrum, by frozen waves, found no imaginary mode at its own wavevectors.", "The remaining notes are on the crystal's structure and ground state.", "At its size, the gap in r²SCAN is typically 20 to 40% too narrow, by our tests, and can be under half the real one."]}, "run_times": {"this_property": ["Drawing of randomly displaced supercells: 1 s on 4 vCPUs (AMD EPYC).", "r²SCAN single point, 48 runs: from 12 s (42 atoms, 9 k-points) to 44 s (70 atoms, 12 k-points) on 16 vCPUs (AMD EPYC), summing to 21 min.", "r²SCAN DFPT permittivity and Born charges with their ground state (14 atoms, 5×5×5 k-mesh, further k-points of its own for the field's response): 39 s on 16 vCPUs (AMD EPYC).", "phono3py and FourPhonon, phonon Boltzmann transport with three-phonon scattering and randomly sampled four-phonon processes, after a fit of force constants to given forces (14 atoms, 729 three-phonon q-points): 1.9 min on 16 vCPUs (AMD EPYC).", "Together these used 6.2 vCPU-hours."]}}